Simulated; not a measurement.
{"formula": "Nd2ZnMnO6", "space_group": "C2/m", "property": "magnetic ground state among collinear orders", "method": {"name": "r²SCAN+U (U = 1.7 eV on Mn)", "program": "our DFT code", "known_error": "On oxides and halides with a U in our tests, it told rightly whether a magnet has a net moment or is an antiferromagnet in 158 of 184, missed measured ordered moments by 0.3 μB on average, and gave an order to 10 of 11 that really have none. Its competing phases and elements may have used any of our builds. Put on one zero, their energies agreed within 0.13 meV per atom in nine of ten, but about one magnetic run in fifty ended in another state."}, "notes": ["The moments are spins alone, and a site's is that within a sphere whose radius is about 0.4 of its atom's shortest bond.", "Nd is calculated as trivalent, with its 4f electrons held in the core, so their moment and levels are left out. Its PAW file is pslibrary's, regenerated with an added f projector that was set by agreement with VASP.", "In our tests on oxides, the gap in r²SCAN with a U missed measured ones by 0.5 eV on average, and was about as often too wide as too narrow."], "caution": "Some of these results are doubtful; see the notes after them.", "values": {"magnetic_order_without_4f_moments": "antiferromagnetic", "kind_of_order_is_decided_in_this_method": true, "net_moment_without_4f_moments_μB_per_formula_unit": 0.0, "site_moments_without_4f_moments_μB": {"Mn": [2.61, -2.61]}, "list_of_orders": [{"order": "the ground state's order (spins opposed in all of the Mn–Mn pairs at 5.40 Å, half at 5.44 Å, half at 5.49 Å and none at 5.52 Å)", "energy_meV_per_magnetic_atom": -2.5}, {"order": "spins opposed in all of the Mn–Mn pairs at 5.40 Å, half at 5.44 Å, half at 5.49 Å and all at 5.52 Å", "energy_meV_per_magnetic_atom": -1.9}, {"order": "spins opposed in none of the Mn–Mn pairs at 5.40 Å, none at 5.44 Å, all at 5.49 Å and all at 5.52 Å", "energy_meV_per_magnetic_atom": -1.2}, {"order": "parallel spins", "energy_meV_per_magnetic_atom": 0}]}, "structure": {"cell": {"a": 9.447, "b": 5.396, "c": 5.516, "beta": 124.97}, "sites": [["Nd", "4i", 0.2491, 0, 0.7381], ["Zn", "2a", 0, 0, 0], ["Mn", "2d", 0, 0.5, 0.5], ["O", "4i", 0.2621, 0, 0.1758], ["O", "8j", 0.0492, 0.2566, 0.3109]], "relaxed_in": "r²SCAN+U (U = 1.7 eV on Mn)", "starting_structure": "a calculated one from the Alexandria database"}, "ground_state": {"method": "r²SCAN+U", "program": "our DFT code", "energy_above_hull_meV_per_atom": 0}, "notes_on_the_results": {"notes": ["By their coarse meshes of k-points, the list's energies can be several meV off.", "Spins are opposed in all of the Mn–Mn pairs at 5.40 Å and in half at 5.44 Å. The spins form alternating (110) layers, 4.4 Å apart.", "This is the lowest state found from seven collinear starts. The list's distances and energies, per Mn, are from rougher runs with fewer k-points, on the structure relaxed from parallel spins. With the full k-points, and relaxed only where that promised a gain, this state lies 2.5 meV per Mn below parallel spins. Relaxing this order promised next to no gain, so its structure is the one to which the parallel start relaxed. The list leaves out further states, from +1.0 up."]}}